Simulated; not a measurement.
{"formula": "K2Mg(SO4)2·2H2O", "space_group": "P-1", "property": "refractive index and optical absorption", "method": {"name": "r²SCAN by independent particles, moved to HSE06's gap, without excitons, local fields, phonons or spin–orbit coupling", "program": "dft", "known_error": "In our tests on 54 crystals with direct gaps over 1.2 eV, it missed the refractive index measured below the gap by 3% on average, while Abbe numbers were about a quarter too high, and absorption near the edge was often only half the measured."}, "notes": ["The onsets share the error of HSE06's gap. In our tests on 19 crystals other than halides to which it gave over 6 eV, HSE06 missed the measured gap, mostly an edge of absorption, by 0.65 eV on average, and was usually too narrow.", "The remaining notes are on the crystal's structure and ground state.", "The gap in r²SCAN is typically 20 to 30% too narrow, by our tests."], "values": {"refractive_index_at_long_wavelengths": 1.54, "electronic_permittivity": 2.37, "refractive_index_at_589_nm": 1.55, "refractive_index_at_589_nm_by_polarisation": {"at 6° from a": 1.53, "nearly perpendicular to the ab plane": 1.55, "at 28° from b": 1.57}, "birefringence_at_long_wavelengths": 0.035, "birefringence_at_589_nm": 0.036, "abbe_number": 89, "onset_of_direct_absorption_at_1_per_μm_eV": 8.57, "onset_above_band_gap_eV": 1.22, "onset_of_direct_absorption_at_10_per_μm_eV": 9.37, "direct_absorption_at_589_nm_per_μm": 0, "efficiency_of_an_ideal_solar_cell_0.5_μm_thick_by_direct_absorption_percent": 0.0}, "structure": {"cell": {"a": 5.414, "b": 6.414, "c": 7.433, "alpha": 112.66, "beta": 93.9, "gamma": 110.63}, "sites": [["K", "2i", 0.3475, 0.7143, 0.2508], ["Mg", "1a", 0, 0, 0], ["H", "2i", 0.0823, 0.1503, 0.7051], ["H", "2i", 0.0841, 0.142, 0.3897], ["S", "2i", 0.3293, 0.6604, 0.7683], ["O", "2i", 0.0335, 0.9872, 0.2693], ["O", "2i", 0.1316, 0.7112, 0.8912], ["O", "2i", 0.2211, 0.3868, 0.6464], ["O", "2i", 0.3665, 0.787, 0.6401], ["O", "2i", 0.4096, 0.2624, 0.0921]], "relaxed_in": "r²SCAN", "starting_structure": "a calculated one from the Open Quantum Materials Database"}, "ground_state": {"method": "r²SCAN", "program": "dft", "energy_above_hull_meV_per_atom": 6, "magnetic_order": "none"}, "notes_on_the_results": {"notes": ["Every transition is moved up by 1.21 eV, which makes the least direct gap 7.39 eV, as in HSE06. The band gap in HSE06 is 7.35 eV, and without phonons nothing is absorbed between the two.", "The transition across r²SCAN's least direct gap, at Γ, is forbidden or nearly so: its Kane energy 2|p|²/m is under 0.01 eV. The first transition at that point whose mean Kane energy is 1 eV or more lies 1.44 eV higher.", "Direct absorption that is under 1 per μm, but can still matter in a thick piece, begins at the least direct gap of 7.39 eV.", "Some polarisation reaches 1 per μm at 8.27 eV, and at 8.93 eV all of them do, a spread of 0.65 eV. The first polarisation lies at 27° from a and the last at 42° from b, 78° apart.", "Up to 14 eV, the mean ε₂, smoothed by 0.1 eV, has a peak of 2.8 at 11.3 eV."]}, "run_times": {"this_property": ["HSE06 single point with band energies (19 atoms, 36 k-points, bands at 7 k-points): 16 s on 16 vCPUs (Intel Xeon).", "r²SCAN single point with independent-particle optics (19 atoms, 80 k-points, 106 bands, k·p interpolation between the k-points): 23 s on 16 vCPUs (Intel Xeon).", "r²SCAN single point with independent-particle optics (19 atoms, 80 k-points, 1 k-point for the optics, 36 empty bands): 14 s on 16 vCPUs (Intel Xeon).", "Together these used 14 vCPU-minutes."]}}